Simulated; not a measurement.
{"formula": "Sr3YIn4", "space_group": "P4/mmm", "property": "Bader charges", "method": {"name": "r²SCAN, with Bader's analysis of the density", "program": "our DFT code", "known_error": "In our tests on over 100 crystals, our DFT code's and VASP's mean charges of an element differed by 0.01 e in the median, and by about 0.3 e at most, in perchlorates, where our DFT code's match a calculation with all the electrons."}, "notes": ["Sites are numbered by element in the order of the structure's list, and are given only where an element's atoms differ by 0.05 e or more.", "A Bader charge is not an oxidation state: in a salt it's usually smaller, and in an alloy it also counts how the atoms share the space.", "Our own script averages the atoms' charges, and gives any maximum of the density on a bond between two like atoms of a non-metal or metalloid to those atoms.", "Electrons between the atoms, as in an electride, count as an atom's unless the density has a maximum there."], "structure": {"cell": {"a": 3.959, "c": 16.062}, "sites": [["Sr", "1a", 0, 0, 0], ["Sr", "2g", 0, 0, 0.2601], ["Y", "1b", 0, 0, 0.5], ["In", "2h", 0.5, 0.5, 0.1293], ["In", "2h", 0.5, 0.5, 0.3949]], "relaxed_in": "r²SCAN", "starting_structure": "a calculated one from the Alexandria database"}, "values": {"mean_charges_e": {"Sr": 1.27, "Y": 1.46, "In": -1.32}, "charges_of_unlike_sites_e": {"In1": -1.29, "In2": -1.34}, "mean_basin_volumes_Å3": {"Sr": 21.7, "Y": 19.1, "In": 41.9}}, "ground_state": {"method": "r²SCAN", "program": "our DFT code", "energy_above_hull_meV_per_atom": 22, "magnetic_order": "none"}, "run_times": {"this_property": ["Our DFT code, r²SCAN single point with Bader charges (8 atoms, 324 k-points): 16 s on 4 vCPUs (AMD EPYC)."]}}